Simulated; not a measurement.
{"formula": "RbErS2", "space_group": "R-3m", "property": "Bader charges", "method": {"name": "r²SCAN+rVV10, with Bader's analysis of the density", "program": "our DFT code", "known_error": "In our tests on ten compounds of lanthanides with 4f in the core, our DFT code's charge on the lanthanide was 0.03 to 0.08 e higher than VASP's, and no other element's differed by more."}, "notes": ["A Bader charge is not an oxidation state: in a salt it's usually smaller, and in an alloy it also counts how the atoms share the space.", "Our own script averages the atoms' charges, and gives any maximum of the density on a bond between two like atoms of a non-metal or metalloid to those atoms.", "The remaining notes are on the crystal's structure and ground state.", "Er is calculated as trivalent, with its 4f electrons held in the core, so their moment and levels are left out. Its PAW file is pslibrary's, regenerated with an added f projector that was set by agreement with VASP.", "The gap in r²SCAN+rVV10 is usually too narrow, but the 4f levels that are left out, above all Pr's and Tb's, can really lie inside a wide gap, and make the real one narrower still."], "values": {"mean_charges_e": {"Rb": 0.8, "Er": 1.98, "S": -1.39}, "mean_basin_volumes_Å3": {"Rb": 26.8, "Er": 14.9, "S": 31.8}}, "structure": {"cell": {"a": 3.998, "c": 22.811}, "sites": [["Rb", "3a", 0, 0, 0], ["Er", "3b", 0, 0, 0.5], ["S", "6c", 0, 0, 0.2307]], "relaxed_in": "r²SCAN+rVV10", "starting_structure": "a measured one from the Crystallography Open Database"}, "ground_state": {"method": "r²SCAN+rVV10", "program": "our DFT code", "energy_above_hull_meV_per_atom": 0, "magnetic_order_without_4f_moments": "none"}, "run_times": {"this_property": ["Our DFT code, r²SCAN+rVV10 single point with Bader charges (4 atoms, 400 k-points): 8 s on 4 vCPUs (AMD EPYC)."]}}